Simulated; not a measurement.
{"formula": "RbTl4F5", "space_group": "I4/m", "property": "relaxed structure and formation energy", "method": {"name": "r²SCAN", "program": "our DFT code", "known_error": "On oxides and halides in our tests, it missed measured formation enthalpies by 0.07 eV per atom and volumes by 1% on average. Its competing phases and elements may have used any of our builds. Put on one zero, their energies agreed within 0.13 meV per atom in nine of ten, but about one magnetic run in fifty ended in another state."}, "notes": ["A learned potential took the relaxation's first steps, and DFT finished it. No distortion of lower symmetry was looked for, except any that an order of spins or orbitals brings, so the crystal may be unstable against one.", "The values with spin–orbit coupling rest on a further run, with no atom moved. All the others leave it out. In our tests on six compounds, our DFT code and VASP differed by 0.01 eV per atom on average in the coupling's effect on the formation energy.", "The hull is built from a list of measured and predicted phases of these elements, in the same method. Most of those were relaxed by a learned potential and then loosely by DFT, which in a few left the potential's cell as it was.", "Without spin–orbit coupling, which lowers free atoms of Tl, Pb, Bi and Po, the cohesive energy is too high.", "A label such as F1 counts that element's sites, in the structure's order.", "The formation energy is relative to bcc Rb, hcp Tl and F₂ molecules.", "Our list of phases has no other structure of this formula, so none was compared.", "Without spin–orbit coupling, the gap in r²SCAN of a halide of Tl or Pb is typically about 10% too narrow.", "With spin–orbit coupling a gap in r²SCAN is usually too narrow, so it needn't be nearer the real one than the gap without."], "values": {"formation_energy_eV_per_atom": -2.034, "energy_above_hull_meV_per_atom": 46, "cohesive_energy_eV_per_atom": 3.38, "band_gap_eV": 3.12, "gap_is_direct": true, "least_direct_gap_eV": 3.12, "density_g_per_cm3": 7.62, "volume_Å3_per_atom": 21.76, "magnetic_order": "none", "formation_energy_with_spin_orbit_eV_per_atom": -1.96, "band_gap_with_spin_orbit_eV": 2.92, "least_direct_gap_with_spin_orbit_eV": 2.92, "dimensions_of_bonding": 3, "is_polar": false, "nearest_neighbours_Å": {"Tl–F": 2.72, "Rb–F": 2.79}, "neighbours": {"Rb": "6 F (2 at 2.79 and 4 at 2.83 Å) [RbF₆ octahedron]", "Tl": "6 F at 2.72 to 2.89 Å [TlF₆ octahedron]", "F1": "4 Tl at 2.79 Å and 2 Rb at 2.79 Å", "F2": "5 Tl at 2.72 to 2.89 Å and 1 Rb at 2.83 Å"}, "shortest_distances_of_other_pairs_Å": {"Tl–Tl": 3.92, "Rb–Tl": 3.94}, "lowest_mixture_of_other_formulas": [{"formula": "TlF", "space_group": "Pbcm", "share_of_atoms": 0.8, "formation_energy_eV_per_atom": -1.882, "structure_is_from": "the Materials Project"}, {"formula": "RbF", "space_group": "Fm-3m", "share_of_atoms": 0.2, "formation_energy_eV_per_atom": -2.87, "structure_is_from": "the Materials Project"}], "energy_above_that_mixture_meV_per_atom": 46}, "structure": {"cell": {"a": 8.83, "c": 5.58}, "sites": [["Rb", "2a", 0, 0, 0], ["Tl", "8h", 0.1998, 0.4028, 0], ["F", "2b", 0, 0, 0.5], ["F", "8h", 0.0933, 0.6935, 0]], "relaxed_in": "r²SCAN", "before_relaxation": {"source": "a calculated one from the Alexandria database", "space_group": "I4/m", "cell": {"a": 8.993, "c": 5.686}, "sites": [["Rb", "2a", 0, 0, 0], ["Tl", "8h", 0.1994, 0.4028, 0], ["F", "2b", 0, 0, 0.5], ["F", "8h", 0.0957, 0.6957, 0]]}}, "notes_on_the_results": {"notes": ["Through its 6 F, Tl shares edges with 9 Tl, and corners with 5 Tl (Tl–F–Tl 177 to 180°). That count leaves out Rb.", "The relaxed crystal is itself among the listed phases, one from Alexandria.", "No moments survive from a start with parallel spins.", "The band gap is direct, at the zone-boundary point k = (0.5, 0, 0.5). Here k is in the reciprocal axes of the conventional cell."]}, "run_times": {"relaxation_and_ground_state": ["The learned potential PET-MAD, first guess at the structure, which DFT may not use (10 atoms): 9 s on 4 vCPUs (Intel Xeon).", "Our DFT code, r²SCAN single point, 3 runs (10 atoms): from 6 s (32 k-points) to 9 s (45 k-points, spin-polarised) on 4 vCPUs (Intel Xeon), summing to 23 s.", "Our DFT code, r²SCAN relaxation (10 atoms, 45 k-points, 4 steps): 14 s on 4 vCPUs (Intel Xeon).", "Our DFT code, r²SCAN single point with band energies, 2 runs (10 atoms, 45 k-points): 6 s (bands at 8 k-points) and 12 s (bands at 44 k-points) on 4 vCPUs (Intel Xeon).", "Our DFT code, r²SCAN+SOC single point with band energies (10 atoms, 32 k-points, bands at 8 k-points): 16 s on 4 vCPUs (Intel Xeon).", "Our DFT code, r²SCAN+SOC single point with band energies (10 atoms, 32 k-points, with a search for the band edges over many further k-points): 10 s on 16 vCPUs (Intel Xeon).", "Together these used 8.0 vCPU-minutes."]}}